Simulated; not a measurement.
{"formula": "Ac2Sc2Si2C", "space_group": "I4/mmm", "property": "band gap", "method": {"name": "HSE06, without phonons or spin–orbit coupling, but for the values that name the coupling", "program": "dft", "known_error": "In our tests HSE06 closed several narrow gaps, of up to 0.3 eV, and an optical one of 0.75 eV. A zero can also be false where the real crystal has a lower symmetry."}, "values": {"band_gap_eV": 0.0, "band_gap_with_spin_orbit_eV": 0.0}, "structure": {"cell": {"a": 4.534, "c": 16.599}, "sites": [["Ac", "4e", 0, 0, 0.1638], ["Sc", "4c", 0, 0.5, 0], ["Si", "4e", 0, 0, 0.3816], ["C", "2a", 0, 0, 0]], "relaxed_in": "r²SCAN", "starting_structure": "a guess, made by putting other elements into another crystal's structure, and relaxing or resizing it with learned potentials"}, "ground_state": {"method": "r²SCAN", "program": "dft", "energy_above_hull_meV_per_atom": 0, "band_gap_eV": 0.0, "band_gap_with_spin_orbit_eV": 0.0, "magnetic_order": "none"}, "notes_on_the_results": {"notes": ["The valence and conduction bands overlap, by at least 0.55 eV.", "When HSE06 is made self-consistent with spin–orbit coupling, any gap is still under 0.05 eV."]}, "run_times": {"this_property": ["HSE06 single point with band energies (7 atoms, 147 k-points, bands at 8 k-points): 50 s on 16 vCPUs (Intel Xeon).", "HSE06+SOC single point with band energies (7 atoms, 147 k-points, bands at 3 k-points): 2.4 h on 32 vCPUs (Intel Xeon).", "Together these used 77 vCPU-hours."]}}